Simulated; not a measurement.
{"material": "amorphous SiO₂/largely crystalline HfO₂ with an oxide layer of Sn, at 3.6×10¹⁴ cations/cm²", "family": "thinner and thicker dipole layers between amorphous silica and largely crystalline hafnia", "design": {"dopant": "Sn", "codopant": null, "share": 50, "cations": 4}, "added_cations_1e14_per_cm2": {"Sn": 3.63}, "method": "Learned potentials made this structure. NEP89 quenched the two films, and PET-MAD relaxed them, and then, with every mass set to 25 u, melted the middle of the stack at 5000 K, held it at 3200 K for 4.5 ps, cooled it to 1400 K in 9 ps and then to 100 K, and relaxed it. r²SCAN at 500 eV (PAW, Γ point, dipole correction) then relaxed it for up to 12 steps, towards 0.12 eV/Å. Atoms tagged 0 stayed where the potentials put them, and those tagged 2 moved as one body. The undoped stacks' and crystalline oxides' values were calculated beforehand in the DFT code, with the same PAW files. A threshold shift is the vacuum step of a blank, which is the same stack with a layer of HfO₂, less this stack's. The blank's layer has as many cations as this one. What HSE06 adds to the blank is taken from a blank with eight. No cell was tested for whether bonds still join the silica to the hafnia.", "check_against_measurements": "At this dose the method failed its check. With La, Al and Y, mean shifts from the blank were 0.165 V off, where predicting no shift gives 0.166, though the three came out in the measured order. From the stack with no layer, which wasn't the check's zero, they were 0.05 V off. The measured values were interpolated or scaled from other doses, and the other elements and quantities are unchecked at this one. No measured shift was compared for Sn.", "limits": "There is no silicon channel, gate metal or fixed charge, and the layer was put at the interface by hand. The potentials have no explicit long-range electrostatics. PET-MAD's energies favour large dipoles more than r²SCAN's do, so it probably exaggerates differences between layers. The slab's free faces can set its gap. The melt's height is fixed by an assumed volume for each oxide, which the added thickness mostly repeats.", "note": "This is one small glass. Its step scatters from glass to glass by 0.6 to 1.2 V, depending on the layer, so only the mean of many is a prediction. A state's shares are as the DFT code divides it among the atoms, and another division would give other shares.", "zero_of_the_shifts": "The blank only adds HfO₂ to HfO₂, which should shift nothing, yet its vacuum step lies 0.21 ± 0.05 V from that of the stack with no layer, for an unknown cause. So the zero of these shifts is unsure by about that much, and those from the blank were mostly more negative than the measured ones. This layer's mean shift is negative from the blank and positive from the stack with no layer, so the calculation doesn't show which way it moves a threshold.", "threshold_shift_of_all_cells_V": {"mean": -0.082, "standard_error": 0.066, "cells": 118, "mean_from_the_stack_with_no_layer": 0.111}, "r2SCAN": {"vacuum_step_hafnia_less_silica_eV": -1.86, "slab_gap_eV": 2.988, "highest_filled_state_shares": {"O": 0.55, "Si": 0.0, "Hf": 0.05, "Sn": 0.4}, "lowest_empty_state_shares": {"O": 0.55, "Si": 0.01, "Hf": 0.13, "Sn": 0.32}, "threshold_shift_V": 0.588, "largest_force_left_eV_per_angstrom": 0.093, "dopants": {"Sn": {"effective_coordination_number": 5.1, "oxygen_bond_angstrom": 2.124, "share_of_its_oxygens_on_Si": 0.12, "share_of_its_oxygens_on_Hf": 0.88}}, "Si_O_Si_bridges": 42, "oxygens_on_one_Si": 12, "O_O_bonds": 1}, "structure_from_the_learned_potentials": {"cell_angstrom": [10.5, 10.5, 28.0], "elements": "O Si O O O Si Si Si Si O O Si O O O O Si O O O O O O Si O Si O O O O O Si O O O O Si O O Si O O Si O Si Si O O O Si Si Si Si O Si Si O Si O O O Si Si O O O O O O O O O O Hf O O O Hf Hf Hf O O O Hf O O O O Hf Hf Hf Hf O Hf Hf O O O O O Hf Hf O O O Hf Hf Hf O O O O O O O Hf O O O O O O O Hf O O Hf Hf Hf O O Hf O O O O Hf O O O O O O Hf O O O O O Sn Sn O O Sn Sn O", "tags": "100111011111110000011000110101110111101010111000010100011101000001110001222211122121211111112122112221212221222211121112211212122111221122112212111111111111", "positions_angstrom": [[1.485, 9.875, 14.324], [4.524, 10.298, 5.867], [1.972, 4.996, 6.413], [1.777, 0.266, 11.859], [1.716, 4.891, 11.694], [4.236, 2.594, 13.466], [3.104, 3.962, 6.983], [9.401, 6.849, 14.274], [6.191, 9.006, 10.938], [1.052, 8.955, 9.894], [9.525, 8.271, 15.066], [1.711, 0.725, 13.433], [3.379, 3.796, 9.688], [7.193, 2.257, 9.656], [4.598, 0.019, 7.505], [3.506, 0.895, 5.204], [0.924, 6.164, 6.878], [7.426, 4.479, 6.26], [9.435, 8.549, 8.577], [0.311, 6.323, 13.689], [6.632, 0.058, 11.259], [1.912, 10.171, 6.808], [0.801, 6.593, 8.447], [9.848, 1.529, 6.211], [0.218, 1.357, 13.584], [8.855, 7.804, 11.661], [3.828, 8.836, 5.643], [8.319, 2.009, 11.962], [4.62, 3.964, 6.316], [8.181, 0.151, 14.543], [4.026, 6.04, 11.14], [0.102, 7.747, 9.383], [3.237, 8.404, 8.161], [5.278, 8.279, 12.07], [7.532, 8.124, 10.805], [3.651, 6.729, 13.625], [2.182, 9.586, 10.867], [7.57, 10.186, 7.46], [8.423, 6.895, 12.962], [2.565, 8.672, 6.687], [2.933, 1.697, 13.792], [9.697, 3.078, 6.618], [8.425, 3.663, 12.208], [2.749, 8.309, 11.673], [3.936, 7.334, 12.16], [2.15, 1.126, 6.087], [9.974, 0.565, 7.524], [9.91, 5.659, 6.494], [6.497, 2.114, 6.847], [3.245, 4.611, 11.16], [7.138, 0.727, 6.277], [7.723, 1.119, 10.687], [8.919, 4.444, 6.966], [8.658, 4.427, 8.584], [4.135, 9.626, 8.79], [7.381, 3.865, 9.43], [5.444, 9.001, 9.507], [0.842, 4.883, 13.084], [6.092, 4.233, 8.462], [3.266, 10.354, 9.914], [2.488, 2.455, 6.982], [8.942, 10.105, 8.342], [6.124, 3.7, 6.919], [1.508, 7.546, 6.204], [8.492, 1.073, 5.432], [7.753, 4.417, 10.925], [8.787, 0.26, 9.826], [9.897, 7.04, 10.67], [3.309, 4.565, 8.448], [6.03, 0.002, 5.331], [0.724, 1.404, 5.354], [3.96, 3.547, 12.161], [3.591, 2.776, 20.978], [5.341, 3.892, 21.26], [0.094, 5.302, 20.778], [5.334, 5.263, 22.729], [5.453, 1.393, 18.656], [5.137, 2.808, 17.266], [6.972, 5.481, 18.724], [7.094, 1.309, 22.369], [7.092, 0.053, 20.787], [7.263, 9.177, 17.12], [1.84, 0.013, 22.741], [7.143, 1.725, 14.405], [7.088, 8.026, 20.97], [5.312, 9.439, 19.187], [1.837, 1.391, 19.049], [0.188, 9.494, 17.157], [0.115, 5.608, 18.632], [7.011, 10.472, 18.642], [3.62, 0.23, 18.659], [3.536, 5.365, 15.07], [3.579, 5.303, 20.778], [9.946, 10.026, 13.959], [8.845, 3.891, 21.262], [8.838, 5.266, 22.73], [1.881, 4.448, 14.263], [5.23, 4.15, 19.096], [8.846, 0.014, 22.739], [5.342, 0.014, 22.742], [5.339, 9.144, 21.27], [3.612, 5.604, 18.6], [3.588, 0.052, 20.786], [1.811, 9.4, 19.147], [0.094, 2.776, 20.98], [3.585, 6.554, 22.363], [1.842, 3.894, 21.266], [0.091, 0.316, 18.67], [0.093, 0.054, 20.782], [0.087, 8.028, 20.973], [5.345, 2.456, 22.789], [1.834, 7.706, 22.793], [6.912, 4.189, 17.153], [5.397, 6.646, 18.279], [6.264, 1.653, 16.147], [3.592, 1.307, 22.369], [3.473, 9.39, 17.171], [0.224, 6.971, 17.149], [9.553, 9.128, 12.268], [1.844, 2.456, 22.796], [5.339, 7.704, 22.791], [0.222, 1.721, 17.103], [5.508, 1.632, 13.291], [7.086, 6.557, 22.358], [0.248, 4.231, 17.169], [7.084, 5.302, 20.774], [1.857, 8.185, 17.481], [8.839, 9.144, 21.266], [0.093, 1.305, 22.37], [8.872, 4.165, 19.049], [5.573, 5.9, 15.378], [9.06, 8.249, 17.204], [7.095, 2.777, 20.976], [8.835, 7.706, 22.79], [3.421, 1.712, 17.123], [1.869, 4.222, 19.142], [1.837, 9.144, 21.266], [3.587, 8.027, 20.979], [8.596, 1.341, 18.426], [3.444, 4.244, 17.054], [1.838, 5.264, 22.74], [8.842, 2.457, 22.796], [8.919, 9.378, 19.103], [0.087, 6.558, 22.363], [9.909, 4.126, 12.666], [3.19, 6.747, 16.645], [8.434, 3.097, 15.45], [4.588, 3.566, 14.764], [7.302, 3.819, 13.404], [5.18, 8.088, 16.402], [1.825, 2.869, 17.6], [1.944, 6.741, 18.948], [8.651, 6.01, 15.446], [7.157, 4.782, 15.169], [9.084, 2.96, 17.321], [8.587, 6.659, 18.429]]}, "structure_after_r2SCAN": {"cell_angstrom": [10.5, 10.5, 28.0], "elements": "O Si O O O Si Si Si Si O O Si O O O O Si O O O O O O Si O Si O O O O O Si O O O O Si O O Si O O Si O Si Si O O O Si Si Si Si O Si Si O Si O O O Si Si O O O O O O O O O O Hf O O O Hf Hf Hf O O O Hf O O O O Hf Hf Hf Hf O Hf Hf O O O O O Hf Hf O O O Hf Hf Hf O O O O O O O Hf O O O O O O O Hf O O Hf Hf Hf O O Hf O O O O Hf O O O O O O Hf O O O O O Sn Sn O O Sn Sn O", "tags": "100111011111110000011000110101110111101010111000010100011101000001110001222211122121211111112122112221212221222211121112211212122111221122112212111111111111", "positions_angstrom": [[1.356, 9.75, 14.317], [4.524, 10.298, 5.867], [1.972, 4.996, 6.413], [1.726, 0.239, 11.853], [1.514, 4.86, 11.673], [4.018, 2.514, 13.434], [3.104, 3.962, 6.983], [9.108, 6.69, 14.157], [6.175, 8.94, 10.884], [1.027, 9.005, 9.833], [9.055, 8.13, 14.905], [1.551, 0.619, 13.429], [3.091, 3.76, 9.649], [7.178, 2.217, 9.61], [4.598, 0.019, 7.505], [3.506, 0.895, 5.204], [0.924, 6.164, 6.878], [7.426, 4.479, 6.26], [9.435, 8.549, 8.577], [0.103, 6.25, 13.702], [6.572, 0.001, 11.224], [1.912, 10.171, 6.808], [0.801, 6.593, 8.447], [9.848, 1.529, 6.211], [0.053, 1.224, 13.569], [8.813, 7.767, 11.601], [3.828, 8.836, 5.643], [8.208, 1.939, 11.946], [4.62, 3.964, 6.316], [7.963, 0.077, 14.536], [3.869, 5.962, 11.021], [0.106, 7.758, 9.364], [3.237, 8.404, 8.161], [5.266, 8.133, 11.976], [7.537, 8.119, 10.692], [3.451, 6.696, 13.441], [2.154, 9.623, 10.802], [7.57, 10.186, 7.46], [8.267, 6.748, 12.766], [2.565, 8.672, 6.687], [2.711, 1.661, 13.844], [9.697, 3.078, 6.618], [8.247, 3.581, 12.182], [2.746, 8.329, 11.545], [3.86, 7.281, 12.001], [2.15, 1.126, 6.087], [9.974, 0.565, 7.524], [9.91, 5.659, 6.494], [6.497, 2.114, 6.847], [3.037, 4.569, 11.122], [7.138, 0.727, 6.277], [7.665, 1.068, 10.652], [8.919, 4.444, 6.966], [8.658, 4.427, 8.584], [4.135, 9.626, 8.79], [7.377, 3.83, 9.396], [5.424, 8.955, 9.466], [0.632, 4.82, 13.059], [6.092, 4.233, 8.462], [3.265, 10.397, 9.889], [2.488, 2.455, 6.982], [8.942, 10.105, 8.342], [6.124, 3.7, 6.919], [1.508, 7.546, 6.204], [8.492, 1.073, 5.432], [7.702, 4.384, 10.883], [8.773, 0.229, 9.836], [9.928, 7.054, 10.662], [3.309, 4.565, 8.448], [6.03, 0.002, 5.331], [0.724, 1.404, 5.354], [3.734, 3.526, 12.18], [3.151, 2.915, 20.646], [4.901, 4.032, 20.927], [-0.346, 5.442, 20.445], [4.895, 5.403, 22.396], [4.933, 1.563, 18.543], [4.757, 2.883, 17.07], [6.522, 5.599, 18.397], [6.654, 1.449, 22.037], [6.652, 0.192, 20.455], [6.741, 9.17, 16.849], [1.4, 0.152, 22.409], [6.828, 1.562, 14.421], [6.649, 8.166, 20.638], [4.892, 9.593, 18.854], [1.4, 1.528, 18.731], [-0.28, 9.651, 16.712], [-0.287, 5.729, 18.335], [6.518, 10.684, 18.225], [3.174, 0.34, 18.356], [3.284, 5.416, 14.918], [3.14, 5.443, 20.446], [9.778, 9.932, 14.068], [8.405, 4.03, 20.93], [8.398, 5.405, 22.397], [1.678, 4.354, 14.217], [4.811, 4.277, 18.787], [8.407, 0.153, 22.407], [4.902, 0.153, 22.41], [4.899, 9.283, 20.937], [3.188, 5.76, 18.306], [3.148, 0.191, 20.453], [1.336, 9.524, 18.771], [-0.346, 2.916, 20.648], [3.145, 6.694, 22.031], [1.402, 4.033, 20.934], [-0.336, 0.427, 18.326], [-0.347, 0.193, 20.449], [-0.352, 8.167, 20.641], [4.905, 2.596, 22.456], [1.394, 7.846, 22.46], [6.55, 4.162, 16.918], [4.965, 6.772, 17.994], [5.999, 1.406, 16.262], [3.153, 1.446, 22.037], [3.115, 9.459, 16.887], [-0.222, 7.113, 16.906], [9.443, 9.061, 12.339], [1.404, 2.595, 22.464], [4.899, 7.843, 22.459], [-0.187, 1.844, 16.792], [5.233, 1.485, 13.238], [6.646, 6.696, 22.026], [-0.166, 4.349, 16.867], [6.644, 5.442, 20.441], [1.433, 8.314, 17.094], [8.4, 9.284, 20.933], [-0.346, 1.444, 22.037], [8.474, 4.292, 18.762], [5.281, 5.939, 15.247], [8.587, 8.352, 16.986], [6.656, 2.917, 20.643], [8.395, 7.846, 22.458], [3.027, 1.809, 16.831], [1.438, 4.353, 18.814], [1.397, 9.284, 20.934], [3.147, 8.166, 20.647], [8.222, 1.463, 18.202], [3.086, 4.32, 16.82], [1.398, 5.404, 22.407], [8.403, 2.596, 22.464], [8.498, 9.512, 18.749], [-0.352, 6.698, 22.03], [9.707, 4.042, 12.714], [2.748, 6.812, 16.327], [8.018, 2.998, 15.261], [4.503, 3.479, 14.739], [6.966, 3.722, 13.204], [4.806, 8.318, 16.007], [1.422, 2.989, 17.269], [1.54, 6.895, 18.618], [8.325, 5.77, 15.225], [6.729, 4.698, 14.906], [8.691, 3.082, 17.103], [8.15, 6.756, 18.166]]}, "run_times": ["melt and quench of 2 cells with the learned potential PET-MAD, 64 runs (156 atoms): 2,024 to 5,084 s each on 4 vCPUs (AMD EPYC, Intel Xeon).", "r²SCAN relaxation, 128 runs (156 atoms): 91 to 918 s each on 16 vCPUs (AMD EPYC, Intel Xeon).", "HSE06 single point, 4 runs (156 atoms): 401 to 711 s each on 16 vCPUs (AMD EPYC, Intel Xeon)."]}